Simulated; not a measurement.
{"formula": "TaMoO4", "space_group": "I4_1md", "property": "refractive index and optical absorption", "method": {"name": "r²SCAN+U by independent particles, moved to HSE06's gap, without excitons, local fields, phonons or spin–orbit coupling", "program": "dft", "known_error": "We have no test on magnets, and in our tests on 54 other crystals with direct gaps over 1.2 eV, it missed the refractive index measured below the gap by 3% on average."}, "notes": ["Those differ slightly, which adds to the error of any difference between the runs, and can by itself fail a check.", "In a magnet one shift for all transitions is crude, and those within an ion's own shell, which colour many such crystals, are missing.", "Spin–orbit coupling, which is left out, may change the gap and this spectrum.", "The onsets share the error of HSE06's gap. In our one test on a magnet of a 4d or 5d metal HSE06's gap was about 2 eV wider than the measured one, and in 44 magnetic insulators of 3d metals it missed by 0.7 eV on average.", "Coordinates of k are in the reciprocal axes of the conventional cell.", "The remaining notes are on the crystal's structure and ground state.", "The gap in r²SCAN+U may be too narrow, but a U on Mo or W can also open a gap in a crystal that is really a metal.", "r²SCAN+U can choose the wrong magnetic order, or give one to a crystal that really has none.", "A U can give moments to a compound with one d electron that really has none, as it does the metal SrVO₃, and VO₂, whose ions really pair."], "caution": "Some of these results are doubtful; see the notes after them.", "values": {"refractive_index_at_long_wavelengths": 2.82, "electronic_permittivity": 7.94, "refractive_index_at_589_nm": 3.05, "refractive_index_at_589_nm_by_polarisation": {"across c": 2.47, "along c": 3.98}, "birefringence_at_long_wavelengths": 0.427, "birefringence_at_589_nm": 1.519, "abbe_number": null, "onset_of_direct_absorption_at_1_per_μm_eV": 1.31, "onset_above_band_gap_eV": 0.87, "onset_of_direct_absorption_at_10_per_μm_eV": 1.85, "direct_absorption_at_589_nm_per_μm": 13, "efficiency_of_an_ideal_solar_cell_0.5_μm_thick_by_direct_absorption_percent": 6.2}, "structure": {"cell": {"a": 6.888, "c": 5.902}, "sites": [["Ta", "4a", 0, 0, 0], ["Mo", "4a", 0, 0, 0.4732], ["O", "8b", 0, 0.2853, 0.47], ["O", "8b", 0, 0.2933, 0.9969]], "relaxed_in": "r²SCAN+U (U = 2.7 eV on Mo)", "starting_structure": "a guess, made by putting other elements into another crystal's structure, and relaxing or resizing it with learned potentials"}, "ground_state": {"method": "r²SCAN+U", "program": "dft", "energy_above_hull_meV_per_atom": 205, "magnetic_order": "ferromagnetic"}, "notes_on_the_results": {"notes": ["Every transition is moved down by 0.15 eV, which makes the least direct gap 1.08 eV, as in HSE06. The band gap in HSE06 is 0.44 eV, and without a phonon or the flip of a spin nothing is absorbed between the two.", "The transition across r²SCAN+U's least direct gap, at the zone-boundary point k = (0.5, 0, 0.5), is forbidden or nearly so: its Kane energy 2|p|²/m is under 0.01 eV. The first transition at that point whose mean Kane energy is 1 eV or more lies 1.30 eV higher.", "Some polarisation reaches 1 per μm at 1.18 eV, and at 1.32 eV all of them do, a spread of 0.15 eV. By axis, it is first reached at 1.32 eV across c and 1.18 eV along c.", "Up to 8 eV, the mean ε₂, smoothed, has 5 peaks, of which the lowest in energy and the most prominent are 5.2 at 2.4 eV, 5.4 at 3.1 eV, 5.8 at 4.3 eV and 6.1 at 6.0 eV.", "Light of 589 nm lies above the direct gap, so the index there is the real part of a complex one, which we haven't tested and which can change fast with the wavelength. The mean index doesn't rise from 656 nm to 486, where it is 3.26 and 2.66, so it has no Abbe number.", "Sunlight (AM1.5G) offers 66.8 mA/cm² above the band gap of 0.44 eV, of which a film 500 nm thick on a mirror, with no reflection at its front, absorbs 38.5 by direct transitions. With only the radiative loss of a perfect absorber with that gap, a film's efficiency would be 6.2%.", "HSE06 can hold up moments and open a false gap in a compound of a 4d or 5d metal that is really a metal, as many ruthenates and molybdates are.", "The remaining notes are on the crystal's structure and ground state.", "The crystal lies 205 meV per atom above another structure of this formula, one from our own calculations in space group P-42_1m.", "The gap depends on the magnetic order: on the k-points of the final runs in r²SCAN+U, an order with opposed spins at +5.3 meV per Mo has a gap about 0.4 eV wider than the given order's."]}, "run_times": {"this_property": ["HSE06 single point with band energies (12 atoms, 45 k-points, bands at 4 k-points, spin-polarised): 44 s on 16 vCPUs (AMD EPYC).", "PBEsol+U single point, 2 runs (12 atoms, 3×3×3 k-mesh, spin-polarised): 6 to 7 s each on 4 vCPUs (AMD EPYC).", "PBEsol+U search for the lowest filling of the orbitals (12 atoms, 3×3×3 k-mesh, spin-polarised, light settings): 56 s on 4 vCPUs (AMD EPYC).", "HSE06 single point with band energies (12 atoms, 45 k-points, bands at 4 k-points, spin-polarised): 5.7 min on 16 vCPUs (AMD EPYC).", "r²SCAN+U single point with independent-particle optics, 2 runs (12 atoms, 256 k-points, spin-polarised): 38 s (1 k-point for the optics, 36 empty bands) and 4.5 min (53 empty bands) on 4 vCPUs (AMD EPYC).", "Together these used 2.1 vCPU-hours."]}}